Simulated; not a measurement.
{"formula": "Y6ZnGa2", "space_group": "Immm", "property": "plasma frequency and Fermi velocity", "method": {"name": "r²SCAN", "program": "The DFT code and BoltzTraP2 26.3.1", "known_error": "In our tests on 28 metals, its plasma frequencies missed the measured ones by 13% in the median and were mostly too high, most of all in the magnets Fe and FeSn, at 1.7 and 2.6 times the measured."}, "notes": ["BoltzTraP2 interpolated the bands from 512 irreducible k-points. The sums over the Fermi surface are at 300 K, without spin–orbit coupling. The plasma frequency is Drude's, unscreened. All electrons are taken to have one mean free path λ, which isn't calculated. Correlations that make electrons heavier are left out."], "structure": {"cell": {"a": 9.67, "b": 9.625, "c": 10.433}, "sites": [["Y", "8l", 0, 0.2986, 0.3238], ["Y", "8m", 0.1943, 0, 0.2439], ["Y", "8n", 0.1781, 0.2719, 0], ["Zn", "2a", 0, 0, 0], ["Zn", "2c", 0.5, 0.5, 0], ["Ga", "4e", 0.3493, 0, 0], ["Ga", "4j", 0.5, 0, 0.3797]], "relaxed_in": "r²SCAN", "starting_structure": "a calculated one from the Alexandria database"}, "values": {"plasma_frequency_eV": 1.42, "rms_fermi_velocity_1e5_m_per_s": 1.9, "resistivity_times_mean_free_path_1e-16_ohm_m2": 49.2, "lowest_plasma_frequency_eV": 1.29, "highest_plasma_frequency_eV": 1.65, "resistivity_times_mean_free_path_along_best_axis_1e-16_ohm_m2": 37.2, "resistivity_times_mean_free_path_along_worst_axis_1e-16_ohm_m2": 63.5}, "ground_state": {"method": "r²SCAN", "program": "dft", "energy_above_hull_meV_per_atom": 24, "magnetic_order": "none"}, "notes_on_the_results": {"notes": ["The plasma frequency is 1.65 eV along a, 1.30 along c and 1.29 along b, with a root mean square of 1.42. On their own k-mesh, these sums have 0.58 states per eV and atom at the Fermi level.", "The resistivity times λ is 37.2 × 10⁻¹⁶ Ω m² along a, 54.2 along b and 63.5 along c, with a harmonic mean of 49.2."]}, "run_times": {"this_property": ["r²SCAN single point with band energies, 7 runs (18 atoms, 96 k-points): from 13 s (bands at 38 k-points) to 2.7 min (bands at 512 k-points) on 16 vCPUs, summing to 5.8 min.", "BoltzTraP2, band interpolation and Boltzmann transport, 4 runs (18 atoms, 10 bands): from 3 s (512 irreducible k-points) to 4 s (216 irreducible k-points) on 4 vCPUs (AMD EPYC), summing to 15 s.", "Together these used 94 vCPU-minutes."]}}